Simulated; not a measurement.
{"material": "amorphous SiO₂/largely crystalline HfO₂ with an oxide layer of 75% Ba and 25% Nb", "family": "dipole layers between amorphous silica and largely crystalline hafnia", "design": {"dopant": "Nb", "codopant": "Ba", "share": 75}, "added_cations_1e14_per_cm2": {"Ba": 5.44, "Nb": 1.81}, "method": "Learned potentials made this structure. NEP89 quenched the two films, and PET-MAD relaxed them, and then, with every mass set to 25 u, melted the middle of the stack at 5000 K, held it at 3200 K for 4.5 ps, cooled it to 1400 K in 9 ps and then to 100 K, and relaxed it. r²SCAN at 500 eV (PAW, Γ point, dipole correction) then relaxed it for up to 12 steps, towards 0.12 eV/Å. Atoms tagged 0 stayed where the potentials put them, and those tagged 2 moved as one body. The undoped stacks' and crystalline oxides' values were calculated beforehand in the DFT code, with the same PAW files. A threshold shift is the vacuum step of a blank, which is the same stack with a layer of HfO₂, less this stack's.", "check_against_measurements": "This method missed its check: for six elements, differences between mean shifts were 0.32 V off, where 0.25 was allowed and predicting no change gives 0.44. That supports a large change's direction, and not its size. The other quantities are unchecked. No measured shift was compared for Ba. No measured shift was compared for Nb.", "limits": "There is no silicon channel, gate metal or fixed charge, and the layer was put at the interface by hand. The potentials have no explicit long-range electrostatics. PET-MAD's energies favour large dipoles more than r²SCAN's do, so it probably exaggerates differences between layers. The slab's free faces can set its gap. The melt's height is fixed by an assumed volume for each oxide, which the added thickness mostly repeats.", "note": "This is one small glass. Its step scatters from glass to glass by 0.6 to 1.2 V, depending on the layer, so only the mean of many is a prediction. A state's shares are as the DFT code divides it among the atoms, and another division would give other shares.", "zero_of_the_shifts": "The blank only adds HfO₂ to HfO₂, which should shift nothing, yet its vacuum step lies 0.26 ± 0.05 V from that of the stack with no layer, for an unknown cause. So the zero of these shifts is unsure by about that much, and those from the blank were mostly more negative than the measured ones.", "threshold_shift_of_all_cells_V": {"mean": -1.18, "standard_error": 0.075, "cells": 127, "mean_from_the_stack_with_no_layer": -0.92}, "r2SCAN": {"vacuum_step_hafnia_less_silica_eV": 0.792, "slab_gap_eV": 2.942, "highest_filled_state_shares": {"Si": 0.0, "O": 0.93, "Hf": 0.06, "Ba": 0.0, "Nb": 0.0}, "lowest_empty_state_shares": {"Si": 0.03, "O": 0.31, "Hf": 0.0, "Ba": 0.01, "Nb": 0.65}, "threshold_shift_V": -2.934, "largest_force_left_eV_per_angstrom": 0.094, "dopants": {"Ba": {"effective_coordination_number": 5.42, "oxygen_bond_angstrom": 2.694, "share_of_its_oxygens_on_Si": 0.56, "share_of_its_oxygens_on_Hf": 0.48}, "Nb": {"effective_coordination_number": 4.71, "oxygen_bond_angstrom": 1.916, "share_of_its_oxygens_on_Si": 0.5, "share_of_its_oxygens_on_Hf": 0.4}}, "Si_O_Si_bridges": 41, "oxygens_on_one_Si": 14, "O_O_bonds": 0}, "structure_from_the_learned_potentials": {"cell_angstrom": [10.5, 10.5, 30.0], "elements": "Si Si O O O Si O Si Si O O Si O O Si O O O O O O Si O O Si Si Si Si O O O Si O O O O Si O Si O O O O O Si O O O Si O O Si O Si O O Si O O O Si O Si O O O O O Si O Si O Hf O Hf O O O O O O O O O Hf Hf Hf Hf O O O O O O O Hf Hf Hf O O O O O Hf Hf O O O O Hf O Hf O O O Hf O Hf Hf O Hf O O Hf O O O O Hf Hf Hf O Hf O O O O O Hf O Hf O O O O O Ba Nb Ba O O O Ba Nb Ba O O Ba O O Ba O O", "tags": "1101001110111000010010110100001001100010000000110111110001011111001110111111111111212121212221121122212222212222121221221212122121211121211112221111111111111111111", "positions_angstrom": [[8.39, 2.85, 17.244], [5.71, 7.508, 9.597], [6.332, 1.3, 5.289], [2.863, 2.082, 10.02], [5.314, 8.679, 8.497], [4.929, 1.329, 6.143], [7.581, 0.03, 11.183], [8.401, 3.839, 10.629], [0.11, 10.449, 13.773], [9.841, 3.925, 7.016], [8.852, 2.309, 10.938], [6.154, 3.082, 12.247], [0.524, 6.948, 11.747], [1.359, 10.039, 5.536], [8.41, 9.022, 7.483], [3.289, 8.158, 5.716], [5.456, 6.79, 6.512], [9.516, 4.87, 11.137], [3.045, 9.826, 7.729], [9.927, 9.384, 7.054], [4.46, 6.612, 10.113], [8.284, 3.799, 7.478], [0.721, 0.559, 10.359], [5.235, 2.338, 11.109], [10.483, 0.13, 6.181], [3.01, 0.988, 13.892], [7.74, 1.018, 6.064], [6.879, 6.454, 7.207], [4.402, 2.863, 6.223], [0.426, 1.409, 7.051], [9.461, 0.719, 12.973], [3.821, 6.833, 6.495], [3.861, 0.31, 5.453], [1.082, 3.043, 11.543], [1.01, 2.917, 19.003], [8.003, 7.577, 6.878], [0.567, 2.962, 7.442], [3.082, 6.84, 7.974], [1.226, 2.054, 10.259], [7.867, 2.301, 7.05], [8.279, 9.181, 9.075], [9.19, 0.723, 5.31], [6.716, 6.516, 8.826], [3.444, 5.372, 5.869], [4.472, 10.071, 8.502], [1.948, 3.514, 6.868], [2.69, 10.496, 17.457], [4.294, 10.461, 10.056], [2.856, 9.693, 6.099], [9.199, 7.158, 13.955], [7.157, 1.915, 12.869], [3.402, 5.759, 9.191], [1.275, 4.991, 13.325], [8.712, 10.319, 16.015], [8.104, 3.951, 9.07], [0.556, 2.949, 9.061], [3.469, 4.04, 6.818], [9.036, 8.369, 11.467], [7.447, 10.14, 6.845], [1.402, 0.891, 13.854], [8.32, 1.211, 11.988], [9.567, 3.778, 16.705], [9.967, 7.749, 12.709], [7.534, 9.928, 15.012], [3.98, 4.497, 8.324], [5.157, 0.792, 7.677], [2.174, 5.436, 10.16], [6.48, 8.196, 10.826], [3.988, 1.346, 10.903], [7.414, 4.981, 6.782], [7.851, 9.051, 10.655], [7.034, 4.164, 11.422], [7.705, 6.503, 20.523], [1.574, 5.816, 18.751], [7.565, 1.72, 20.422], [6.88, 3.385, 16.881], [0.147, 0.042, 19.299], [2.284, 5.027, 16.401], [7.498, 7.85, 18.992], [10.205, 10.302, 15.329], [6.748, 5.043, 19.627], [9.412, 2.336, 21.1], [2.363, 9.563, 24.702], [5.832, 7.602, 20.995], [2.361, 2.879, 23.177], [3.323, 6.343, 17.378], [5.86, 8.128, 23.182], [9.186, 9.091, 19.237], [4.111, 6.724, 22.696], [5.094, 5.391, 16.852], [9.363, 9.559, 24.707], [7.611, 9.246, 22.89], [2.36, 1.503, 24.649], [9.346, 8.0, 21.039], [3.373, 2.277, 14.741], [4.113, 0.214, 24.274], [2.002, 9.287, 19.025], [2.482, 4.156, 19.608], [2.362, 6.753, 24.652], [0.612, 9.246, 22.886], [0.614, 6.726, 22.695], [7.772, 10.261, 20.074], [0.611, 3.996, 22.884], [5.861, 2.88, 23.177], [7.612, 0.212, 24.275], [2.359, 4.311, 24.703], [7.61, 6.726, 22.696], [2.355, 5.51, 21.1], [4.11, 1.475, 22.693], [7.612, 5.463, 24.275], [0.614, 1.474, 22.691], [9.362, 2.879, 23.176], [9.466, 5.551, 20.247], [5.863, 4.308, 24.706], [5.872, 2.642, 21.075], [4.111, 5.463, 24.277], [7.613, 1.475, 22.692], [5.932, 9.484, 19.233], [0.612, 5.462, 24.274], [9.362, 6.75, 24.649], [0.734, 1.611, 20.466], [4.112, 3.997, 22.888], [2.263, 8.12, 20.909], [9.362, 8.129, 23.181], [0.374, 7.99, 18.973], [4.115, 9.249, 22.885], [9.362, 1.499, 24.645], [2.19, 8.1, 17.105], [2.363, 8.129, 23.179], [4.282, 1.42, 20.435], [0.612, 0.214, 24.273], [3.998, 8.249, 18.916], [3.935, 6.953, 20.609], [2.465, 2.729, 21.099], [5.861, 9.557, 24.711], [4.978, 10.106, 20.772], [9.362, 4.309, 24.704], [2.48, 0.394, 20.17], [5.632, 4.175, 18.305], [8.309, 2.542, 18.81], [0.6, 6.587, 20.512], [5.863, 1.497, 24.644], [7.612, 3.997, 22.887], [5.859, 6.748, 24.652], [4.024, 2.992, 18.864], [4.117, 5.528, 19.179], [3.636, 4.996, 14.276], [0.867, 4.96, 11.611], [1.265, 2.269, 16.516], [5.416, 9.548, 17.073], [3.544, 0.834, 12.368], [5.845, 1.044, 18.99], [5.933, 1.542, 15.325], [3.697, 9.251, 16.386], [10.466, 6.177, 16.642], [3.657, 10.2, 14.709], [0.443, 9.039, 13.089], [1.083, 8.784, 9.908], [8.509, 1.373, 16.48], [4.142, 7.485, 15.7], [6.875, 7.572, 15.499], [5.491, 3.68, 13.524], [8.807, 9.257, 17.224]]}, "structure_after_r2SCAN": {"cell_angstrom": [10.5, 10.5, 30.0], "elements": "Si Si O O O Si O Si Si O O Si O O Si O O O O O O Si O O Si Si Si Si O O O Si O O O O Si O Si O O O O O Si O O O Si O O Si O Si O O Si O O O Si O Si O O O O O Si O Si O Hf O Hf O O O O O O O O O Hf Hf Hf Hf O O O O O O O Hf Hf Hf O O O O O Hf Hf O O O O Hf O Hf O O O Hf O Hf Hf O Hf O O Hf O O O O Hf Hf Hf O Hf O O O O O Hf O Hf O O O O O Ba Nb Ba O O O Ba Nb Ba O O Ba O O Ba O O", "tags": "1101001110111000010010110100001001100010000000110111110001011111001110111111111111212121212221121122212222212222121221221212122121211121211112221111111111111111111", "positions_angstrom": [[8.191, 3.172, 17.177], [5.73, 7.519, 9.605], [6.332, 1.3, 5.289], [2.853, 2.124, 9.976], [5.314, 8.679, 8.497], [4.929, 1.329, 6.143], [7.574, 0.08, 11.132], [8.409, 3.913, 10.637], [0.075, 10.628, 13.752], [9.841, 3.925, 7.016], [8.842, 2.383, 10.95], [6.068, 3.139, 12.088], [0.573, 7.029, 11.841], [1.359, 10.039, 5.536], [8.41, 9.022, 7.483], [3.289, 8.158, 5.716], [5.456, 6.79, 6.512], [9.536, 4.945, 11.118], [3.045, 9.826, 7.729], [9.927, 9.384, 7.054], [4.476, 6.625, 10.105], [8.284, 3.799, 7.478], [0.732, 0.607, 10.432], [5.307, 2.334, 10.868], [10.483, 0.13, 6.181], [2.932, 1.237, 13.863], [7.74, 1.018, 6.064], [6.879, 6.454, 7.207], [4.402, 2.863, 6.223], [0.426, 1.409, 7.051], [9.368, 0.801, 12.958], [3.821, 6.833, 6.495], [3.861, 0.31, 5.453], [1.091, 3.12, 11.534], [0.821, 3.246, 18.948], [8.003, 7.577, 6.878], [0.567, 2.962, 7.442], [3.082, 6.84, 7.974], [1.228, 2.099, 10.28], [7.867, 2.301, 7.05], [8.279, 9.181, 9.075], [9.19, 0.723, 5.31], [6.716, 6.516, 8.826], [3.444, 5.372, 5.869], [4.472, 10.071, 8.502], [1.948, 3.514, 6.868], [2.511, 10.8, 17.43], [4.23, 10.465, 10.051], [2.856, 9.693, 6.099], [9.326, 7.281, 14.058], [7.054, 2.002, 12.79], [3.408, 5.768, 9.195], [1.341, 5.007, 13.348], [8.646, 10.615, 15.98], [8.104, 3.951, 9.07], [0.556, 2.949, 9.061], [3.469, 4.04, 6.818], [9.053, 8.424, 11.51], [7.447, 10.14, 6.845], [1.334, 1.11, 13.709], [8.247, 1.285, 11.963], [9.35, 4.133, 16.658], [10.012, 7.866, 12.776], [7.461, 10.175, 15.015], [3.98, 4.497, 8.324], [5.157, 0.792, 7.677], [2.177, 5.49, 10.168], [6.505, 8.219, 10.819], [3.995, 1.407, 10.85], [7.414, 4.981, 6.782], [7.877, 9.086, 10.668], [7.018, 4.249, 11.381], [7.511, 6.85, 20.494], [1.424, 6.154, 18.716], [7.357, 2.067, 20.404], [6.666, 3.638, 16.761], [-0.061, 0.377, 19.28], [2.165, 5.351, 16.344], [7.306, 8.182, 18.907], [10.157, 10.579, 15.311], [6.594, 5.42, 19.524], [9.202, 2.676, 21.042], [2.153, 9.904, 24.665], [5.639, 7.95, 20.939], [2.151, 3.22, 23.139], [3.164, 6.649, 17.395], [5.65, 8.469, 23.145], [9.009, 9.431, 19.222], [3.901, 7.065, 22.659], [4.946, 5.651, 16.879], [9.153, 9.9, 24.67], [7.401, 9.587, 22.852], [2.15, 1.844, 24.612], [9.13, 8.344, 20.996], [3.246, 2.522, 14.733], [3.903, 0.554, 24.236], [1.8, 9.612, 19.009], [2.295, 4.475, 19.58], [2.152, 7.094, 24.614], [0.402, 9.587, 22.849], [0.404, 7.066, 22.658], [7.575, 10.603, 20.038], [0.401, 4.337, 22.846], [5.651, 3.221, 23.139], [7.402, 0.553, 24.238], [2.149, 4.652, 24.666], [7.4, 7.067, 22.658], [2.151, 5.834, 21.079], [3.9, 1.816, 22.655], [7.402, 5.804, 24.238], [0.404, 1.815, 22.654], [9.152, 3.22, 23.139], [9.27, 5.889, 20.257], [5.653, 4.648, 24.668], [5.662, 3.01, 21.024], [3.901, 5.804, 24.24], [7.403, 1.816, 22.655], [5.744, 9.847, 19.249], [0.402, 5.803, 24.237], [9.152, 7.091, 24.612], [0.525, 1.957, 20.424], [3.902, 4.338, 22.851], [2.07, 8.448, 20.866], [9.152, 8.47, 23.143], [0.185, 8.318, 18.944], [3.905, 9.59, 22.848], [9.152, 1.84, 24.608], [2.008, 8.397, 17.037], [2.153, 8.47, 23.142], [4.054, 1.758, 20.424], [0.402, 0.554, 24.235], [3.78, 8.527, 18.853], [3.74, 7.27, 20.579], [2.255, 3.06, 21.062], [5.651, 9.898, 24.673], [4.694, 10.419, 20.729], [9.152, 4.65, 24.666], [2.255, 0.734, 20.124], [5.482, 4.402, 18.312], [8.004, 2.924, 18.753], [0.408, 6.91, 20.483], [5.653, 1.838, 24.606], [7.402, 4.338, 22.849], [5.649, 7.089, 24.614], [3.808, 3.287, 18.827], [3.963, 5.804, 19.189], [3.741, 5.264, 14.365], [0.893, 5.023, 11.658], [1.112, 2.665, 16.447], [5.267, 9.894, 17.113], [3.578, 1.058, 12.367], [5.633, 1.387, 18.993], [5.832, 1.715, 15.264], [3.534, 9.547, 16.411], [10.351, 6.533, 16.531], [3.526, 10.436, 14.697], [0.452, 9.204, 13.099], [1.195, 8.834, 10.07], [8.437, 1.673, 16.457], [4.068, 7.79, 15.785], [6.747, 7.88, 16.116], [5.206, 3.703, 13.245], [8.73, 9.564, 17.2]]}, "run_times": ["melt and quench of 2 cells with the learned potential PET-MAD, 64 runs (163 atoms): 2,901 to 10,385 s each on 4 vCPUs (AMD EPYC, Intel Xeon).", "r²SCAN relaxation, 127 runs (163 atoms): 127 to 1,508 s each on 16 vCPUs (AMD EPYC, Intel Xeon).", "HSE06 single point, 4 runs (163 atoms): 476 to 915 s each on 16 vCPUs (AMD EPYC, Intel Xeon)."]}